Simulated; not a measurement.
{"formula": "CaAg2IrF8", "space_group": "P2/m", "property": "surface energy and work function", "of": {"face": "(1 0 -1)", "termination": "2 F, with F at 0.17 Å beneath it as cut"}, "method": {"name": "r²SCAN on a slab", "program": "dft", "known_error": "In our r²SCAN tests on four faces of Fe and Ni, work functions were 0.25 to 1.0 eV too low, and Fe's mean surface energy matched measurement; other magnets' are untested."}, "notes": ["The slab was started in the crystal's magnetic order, and no other was tried at the face.", "The surface stress is rough: in our test on one face of a metal, it went from 0.8 to 1.9 N/m with the mesh and the thickness.", "The moments are sizes, for each element's outermost atoms, however deep those lie. Each is within a sphere whose radius is about 0.4 of its atom's shortest bond, so a change in that bond at the face changes the value by that alone.", "The cut breaks 8.4 Ag–F (2.55 Å) and 4.2 Ca–F (2.68 Å) bonds per nm², for the two new faces together.", "The slab is bare and stoichiometric. A learned potential (PET-OMat) chose its cut and starting positions, from which r²SCAN relaxed it. A reconstruction may have been missed, and no other thickness was tried.", "The values leave out spin–orbit coupling.", "The remaining notes are on the crystal's structure and ground state.", "Without a U, r²SCAN can turn an insulating oxide or halide with moments into a metal.", "The magnetic orders were compared without spin–orbit coupling, which is strong on Ir, and can change which is lowest.", "r²SCAN can give a metal moments that are too large, or that the real one lacks, and can choose the wrong order."], "caution": "Some of these results are doubtful; see the notes after them.", "values": {"surface_energy_J_per_m2": 0.13, "work_function_eV": 6.56, "tensile_surface_stress_averaged_over_directions_N_per_m": 0.6, "outer_atoms_move_out_from_slab_middle_A": {"F": 0.09}, "moment_within_spheres_of_topmost_atoms_μB": {"Ir": 0.43}, "their_moment_within_spheres_in_the_crystal_μB": {"Ir": 0.37}}, "structure": {"cell": {"a": 4.174, "b": 7.189, "c": 5.612, "beta": 96.53}, "sites": [["Ag", "2i", 0, 0.2502, 0], ["Ca", "1g", 0.5, 0, 0.5], ["Ir", "1h", 0.5, 0.5, 0.5], ["F", "2m", 0.0252, 0, 0.2651], ["F", "2n", 0.1004, 0.5, 0.2867], ["F", "4o", 0.4205, 0.2855, 0.7083]], "relaxed_in": "r²SCAN", "starting_structure": "a calculated one from the Alexandria database", "slab": {"atoms": 48, "thickness_A": 14.1, "surface_cell": {"a": 7.19, "b": 6.6, "gamma": 90.0}}}, "ground_state": {"method": "r²SCAN", "program": "dft", "energy_above_hull_meV_per_atom": 54, "magnetic_order": "ferromagnetic", "kind_of_order_is_decided_in_this_method": false}, "notes_on_the_results": {"notes": ["The surface energy is so low that long-range dispersion forces, which r²SCAN lacks, may add much to it.", "The atoms of so soft a crystal can stay where the learned potential left them, with forces under the limit, so the outer atoms' moves are unsure.", "The remaining notes are on the crystal's structure and ground state.", "The magnetic order is undecided, since the lowest states are too close to rank with confidence.", "The ground state's Fermi level lies about 0.4 eV below a gap of about 2.1 eV, with 1 hole between them for every 12 atoms."]}, "run_times": {"this_property": ["The learned potential PET-OMat, first guess at the structure, which DFT may not use (12 atoms): 10 s on 4 vCPUs (AMD EPYC).", "The learned potential PET-OMat, screening and relaxations of candidate slabs, 3 runs (at most 96 atoms): from 3.5 min (1 face) to 14 min (14 faces) on 16 vCPUs, summing to 22 min.", "r²SCAN relaxation in a fixed cell, 4 runs (spin-polarised, cell with vacuum): from 3.3 min (48 atoms, 36 k-points, 6 steps) to 6.8 min (36 atoms, 54 k-points, 8 steps) on 16 vCPUs (Intel Xeon), summing to 19 min.", "r²SCAN single point, 7 runs (spin-polarised): from 85 s (24 atoms, 650 k-points) to 5.5 min (36 atoms, 104 k-points, cell with vacuum) on 16 vCPUs (Intel Xeon), summing to 24 min.", "Together these used 17 vCPU-hours.", "These runs were for 4 cuts of its faces together."]}}